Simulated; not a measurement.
{"material": "amorphous SiO₂", "defect": "Br in place of O", "method": "These results are calculated by density functional theory, in the hybrid HSE06 unless a key names another functional. The film is modelled by 6 periodic cells, with no surface, which were chosen from 12 for a low energy, a wide gap and few dangling bonds. First the learned potential PET-MAD-S 1.6 quenched them from the melt at about 80 K/ps, with springs to keep hot anions from pairing. r²SCAN then aged each by keeping whichever of over 100 local disturbances lowered it, and r²SCAN+rVV10 relaxed it to zero stress. Plain r²SCAN then relaxed its atoms once more. Each site is a random O atom of a cell. The film only relaxes about the defect, and isn't melted or annealed with it, so an impurity that was there during growth may be bonded otherwise. Our plane-wave PAW DFT code relaxed each charge at fixed volume and spin, first in r²SCAN (500 eV) from distorted starts and from the neighbouring charges' structures, and then in HSE06 (450 eV) from the best of those, at the k-point (¼, ¼, ¼), with Γ too for the band edges. Spin–orbit coupling and zero-point motion are left out. Charged cells have Kumagai and Oba's correction, and vertical levels that of Gake et al., both in our own code, with the film's dielectric constants from perturbation theory in r²SCAN, at Γ in one to three of its cells.", "known_error": "In our tests, mostly on vacancies, H and main-group guests in oxides and nitrides, a site's thermodynamic level in HSE06 moved by 0.05 eV in VASP at the same structures (root mean square), by 0.2 in a cell four times as large, and by 0.2 with 60% more starts, which moved a mean of six sites by 0.1. Most hardly moved, and a few by 1 eV or more. Those starts moved HSE06's vertical levels by 0.4 eV, and formation energies in both HSE06 and r²SCAN by 0.2, apart from two sites in Si₃N₄. Where we compared them, HSE06's gaps of such cells lay from about 1.5 eV under measured ones (SiO₂ and AlN) to about 1 over (Nb₂O₅), so whether a level near an edge is in a real film's gap isn't settled.", "check_against_measurements": "In HSE06, eleven vertical levels in amorphous oxides were 0.9 eV from measured absorption, photoemission and detrapping energies (root mean square), which misses our bar of 0.6, though an absorption also has the attraction that these leave out. The error in a change was 1.2 eV, against 2.1 for predicting none. HSE06's thermodynamic levels in two silicate glasses failed against redox potentials in melts: under 80% of pairs were in order, and changes were worse than predicting none. A melt compensates each charge and these cells don't, and the errors follow the defect's charge, by about 1 eV for each unit.", "warnings": ["Some of these results are doubtful; see the notes after them."], "definitions": "A level is the Fermi level at which two relaxed charges are equal in energy, whatever barrier lies between them. A vertical level keeps the atoms of its first charge, and has no attraction between electron and hole. Each method's edges are its own highest filled and lowest empty levels of the same cell with nothing added. They can be tail states, and they and the film's own traps can lie on the miscoordinated atoms that a fast quench leaves. U is the level at which a charge gains an electron less that at which it loses one. It is given only at sites where every carrier is on or beside the defect, so its mean needn't be the difference of the mean levels. A carrier counts as spread if under about half of it lies in a sphere of 15 atoms' volume. So small a cell can't hold a shallow, hydrogen-like state. A state with no unpaired electron is spin-restricted. Each method has its own state of each charge, which is the lowest that it found, except that one with a spread carrier has to be 0.7 eV lower to count, and one with a carrier trapped elsewhere 0.5 eV. Charges that weren't tried can be lower, as the film itself can trap further carriers. A bond is any contact within 0.45 Å of the covalent radii's sum that no third atom bridges at over 80°. Formation energies have the Fermi level at the method's own valence edge, and exchange atoms with solid Br₂ and O₂ molecules. They leave out what the glass itself gained, where undoing the defect shows a gain. An atom's spin or share is that in its Voronoi cell.", "charges_tried": ["+1", "0", "−1"], "site": "1 of 6", "place_angstrom": [10.27, 3.97, 5.01], "bonds_of_the_O_that_was_there_in_r2scan": "Si at 1.61, Si at 1.63 Å", "the_host_cells_atoms_by_number_of_bonds_in_r2scan": {"O": {"2": 72}, "Si": {"4": 36}}, "structure_before_relaxing_made_from_the_r2scan_host": {"lattice_angstrom": [[11.376, -0.183, 0.083], [-0.183, 11.779, 0.377], [0.083, 0.377, 11.96]], "positions_angstrom": {"O1": [1.97, 9.82, 11.91], "O2": [2.3, 9.64, 4.19], "O3": [10.48, 2.21, 10.49], "O4": [1.3, 4.61, 3.98], "O5": [5.87, 3.27, 6.01], "O6": [4.55, 8.43, 3.78], "O7": [4.61, 11.02, 4.01], "O8": [11.03, 9.3, 10.87], "O9": [1.16, 7.24, 3.78], "O10": [1.61, 10.75, 9.49], "O11": [3.93, 6.27, 11.7], "O12": [4.97, 10.13, 6.44], "O13": [10.45, 5.49, 7.13], "O14": [9.49, 6.19, 12.12], "O15": [6.29, 6.56, 4.25], "O16": [8.74, 8.62, 4.32], "O17": [3.85, 6.69, 9.14], "O18": [0.23, 9.35, 2.57], "O19": [5.28, 1.68, 1.22], "O20": [6.49, 10.69, 10.13], "O21": [9.2, 9.83, 6.56], "O22": [8.81, 4.47, 2.39], "O23": [4.32, 10.02, 8.95], "O24": [0.41, 2.1, 4.07], "O25": [6.4, 5.69, 6.76], "O26": [2.71, 11.08, 7.15], "O27": [5.01, 6.68, 1.91], "O28": [6.47, 3.86, 8.61], "O29": [10.86, 10.85, 0.69], "O30": [0.01, 9.15, 5.22], "O31": [6.12, 5.9, 10.27], "O32": [1.33, 6.48, 8.06], "O33": [1.57, 1.25, 7.79], "O34": [4.58, 4.18, 1.63], "O35": [8.68, 10.7, 11.4], "O36": [2.53, 0.57, 12.23], "O37": [7.26, 2.81, 3.79], "O38": [0.4, 1.68, 1.44], "O39": [8.39, 0.94, 9.36], "O40": [8.34, 3.88, 6.79], "O41": [9.13, 7.06, 2.36], "O42": [0.98, 3.34, 6.29], "O43": [11.14, 4.56, 11.08], "O44": [3.51, 9.99, 1.9], "O45": [5.22, 8.38, 10.73], "O46": [10.62, 11.44, 3.35], "O47": [2.98, 8.46, 7.41], "O48": [6.85, 8.41, 2.46], "O49": [8.49, 4.7, 10.19], "O50": [8.59, 6.02, 5.35], "O51": [1.84, 8.19, 9.87], "O52": [10.85, 8.11, 7.69], "O53": [10.34, 6.46, 9.56], "O54": [6.0, 0.86, 5.24], "O55": [10.48, 1.89, 7.87], "O56": [2.49, 5.82, 1.98], "O57": [6.36, 3.37, 11.1], "O58": [7.77, 2.43, 1.17], "O59": [2.82, 2.29, 1.79], "O60": [9.56, 1.97, 2.91], "O61": [0.11, 10.85, 7.28], "O62": [9.08, 9.69, 2.03], "O63": [10.58, 11.65, 9.97], "O64": [0.95, 3.55, 8.92], "O65": [7.04, 0.82, 11.59], "O66": [11.23, 5.51, 2.11], "O67": [4.67, 2.54, 3.69], "O68": [4.29, 10.86, 11.42], "O69": [7.08, 10.49, 5.05], "O70": [1.66, 2.88, 11.32], "O71": [7.17, 8.11, 6.27], "Si72": [8.43, 8.43, 2.76], "Si73": [10.99, 1.27, 2.9], "Si74": [2.52, 7.44, 8.6], "Si75": [9.83, 5.47, 10.72], "Si76": [10.29, 10.69, 11.25], "Si77": [1.83, 1.63, 0.7], "Si78": [5.08, 9.95, 10.34], "Si79": [6.75, 4.14, 7.05], "Si80": [5.96, 2.37, 4.67], "Si81": [9.43, 4.84, 6.08], "Si82": [3.73, 9.78, 3.46], "Si83": [5.6, 11.08, 5.29], "Si84": [8.33, 2.94, 2.59], "Si85": [7.11, 6.62, 5.65], "Si86": [11.09, 6.58, 8.14], "Si87": [2.96, 10.51, 0.49], "Si88": [1.41, 11.43, 8.04], "Si89": [4.35, 2.66, 2.11], "Si90": [10.75, 9.39, 6.72], "Si91": [0.4, 3.38, 10.44], "Si92": [3.75, 9.9, 7.46], "Si93": [4.8, 6.82, 10.46], "Si94": [0.4, 3.55, 4.8], "Si95": [1.25, 9.54, 10.5], "Si96": [0.92, 8.83, 3.95], "Si97": [9.98, 1.26, 9.28], "Si98": [6.57, 1.88, 0.26], "Si99": [9.66, 5.68, 1.75], "Si100": [1.19, 5.85, 2.94], "Si101": [0.66, 2.57, 7.66], "Si102": [8.03, 9.31, 5.59], "Si103": [5.67, 7.51, 3.1], "Si104": [7.53, 11.69, 10.82], "Si105": [10.56, 10.31, 2.19], "Si106": [3.94, 5.63, 1.33], "Si107": [6.88, 4.48, 10.05], "Br108": [10.27, 3.97, 5.01]}}, "gap_in_hse06_ev": 7.56, "gap_in_r2scan_ev": 6.42, "levels": [{"charges": "+1/0", "above_valence_edge_in_hse06_ev": 5.3, "below_conduction_edge_in_hse06_ev": 2.26, "above_valence_edge_in_r2scan_ev": 4.3, "notes_on_hse06": ["Here the spin changes on the atoms beside the Br, and hardly on the Br itself."]}, {"charges": "0/−1", "above_valence_edge_in_hse06_ev": 4.01, "below_conduction_edge_in_hse06_ev": 3.55, "above_valence_edge_in_r2scan_ev": 3.08, "notes_on_hse06": ["Here a carrier lies mainly on the film's atoms beyond the defect's first neighbours at charge −1, in a trap that the film has anyway or that the defect made."]}, {"charges": "+1/−1", "above_valence_edge_in_hse06_ev": 4.66, "below_conduction_edge_in_hse06_ev": 2.91, "above_valence_edge_in_r2scan_ev": 3.69, "notes_on_hse06": ["Here a carrier lies mainly on the film's atoms beyond the defect's first neighbours at charge −1, in a trap that the film has anyway or that the defect made."]}], "vertical_levels": [{"from_charge": "0", "to_charge": "+1", "above_valence_edge_in_hse06_ev": 2.5, "below_conduction_edge_in_hse06_ev": 5.06}, {"from_charge": "0", "to_charge": "−1", "above_valence_edge_in_hse06_ev": 7.49, "below_conduction_edge_in_hse06_ev": 0.07}], "states_in_hse06": [{"charge": "+1", "unpaired_electrons": 0, "lowest_of_the_charges_tried_at_fermi_levels": "below 4.66 eV", "formation_energy_in_r2scan_ev": 2.76, "correction_included_in_hse06_ev": 0.56, "bonds_of_the_added_Br": "Si at 2.26, Si at 2.31 Å", "unpaired_electrons_tried_in_either_method": [0], "starts": {"HSE06": 1, "r²SCAN": 12}, "largest_force_ev_per_angstrom": 0.029, "relaxed_positions_of_atoms_that_moved_over_0.15_angstrom": {"O1": [1.98, 9.95, 11.83], "O2": [2.36, 9.47, 4.17], "O5": [6.06, 3.36, 5.92], "O6": [4.39, 8.56, 2.87], "O10": [1.52, 10.62, 9.33], "O11": [3.88, 6.5, 11.81], "O13": [10.4, 5.92, 6.94], "O15": [5.87, 7.06, 4.46], "O16": [8.57, 8.56, 4.36], "O22": [8.85, 4.36, 2.28], "O23": [4.24, 10.22, 9.0], "O24": [0.57, 1.93, 3.95], "O25": [6.03, 5.83, 6.79], "O27": [5.17, 6.24, 2.1], "O28": [6.16, 3.95, 8.66], "O31": [6.03, 5.91, 10.41], "O33": [1.7, 1.23, 7.87], "O34": [4.37, 4.01, 1.31], "O36": [2.53, 0.79, 11.7], "O37": [7.3, 2.68, 3.66], "O38": [0.44, 1.56, 1.3], "O40": [8.17, 4.38, 7.27], "O41": [9.24, 6.93, 2.49], "O42": [1.14, 3.2, 6.26], "O43": [11.06, 4.69, 10.88], "O44": [3.11, 10.63, 1.94], "O48": [6.92, 8.18, 2.32], "O50": [8.2, 6.1, 5.36], "O52": [10.92, 8.38, 7.8], "O53": [10.15, 6.57, 9.45], "O58": [7.86, 2.3, 1.06], "O59": [2.84, 2.04, 1.79], "O61": [0.09, 11.06, 7.1], "O62": [9.11, 9.55, 2.06], "O67": [4.71, 2.68, 3.62], "O68": [4.39, 10.83, 11.54], "O70": [1.65, 3.21, 11.41], "O71": [7.14, 8.24, 6.47], "Si73": [11.06, 1.15, 2.77], "Si75": [9.71, 5.55, 10.64], "Si77": [1.86, 1.69, 0.56], "Si79": [6.53, 4.32, 7.14], "Si81": [9.12, 5.24, 6.33], "Si82": [3.62, 9.9, 3.27], "Si84": [8.39, 2.83, 2.46], "Si85": [6.77, 6.84, 5.76], "Si86": [11.05, 6.82, 8.15], "Si87": [2.91, 10.73, 0.36], "Si94": [0.68, 3.31, 4.75], "Si103": [5.59, 7.52, 2.94], "Br108": [9.79, 3.43, 5.15]}}, {"charge": "0", "unpaired_electrons": 1, "carriers": "on or beside the defect", "formation_energy_in_r2scan_ev": 7.06, "bonds_of_the_added_Br": "Si at 2.21 Å", "atoms_with_most_spin": [{"atom": "Si81", "spin": 0.64, "from_the_added_atom_angstrom": 2.8, "bonds": "O at 1.63, O at 1.65, O at 1.65 Å"}, {"atom": "Br108", "spin": 0.12}], "other_minima": [{"uncorrected_energy_over_this_in_hse06_ev": -0.45, "unpaired_electrons": 1, "carriers": "some trapped elsewhere in the film"}], "unpaired_electrons_tried_in_either_method": [1], "starts": {"HSE06": 3, "r²SCAN": 19}, "largest_force_ev_per_angstrom": 0.022, "relaxed_positions_of_atoms_that_moved_over_0.15_angstrom": {"O1": [1.98, 10.01, 11.85], "O2": [2.33, 9.48, 4.16], "O3": [10.62, 2.28, 10.55], "O4": [0.89, 4.55, 4.08], "O5": [6.13, 3.42, 5.85], "O6": [4.33, 8.66, 2.71], "O9": [1.08, 7.14, 3.85], "O10": [1.51, 10.62, 9.34], "O11": [3.89, 6.57, 11.94], "O13": [10.21, 6.29, 6.86], "O15": [5.62, 7.38, 4.62], "O16": [8.61, 8.64, 4.41], "O17": [3.68, 6.55, 9.29], "O18": [0.15, 9.24, 2.68], "O23": [4.24, 10.26, 9.05], "O24": [0.7, 1.92, 3.83], "O25": [5.96, 5.88, 6.77], "O27": [5.07, 6.24, 2.32], "O28": [6.31, 3.99, 8.55], "O29": [10.83, 10.71, 0.77], "O31": [5.95, 5.83, 10.43], "O32": [1.16, 6.66, 8.08], "O33": [1.78, 1.25, 7.94], "O34": [4.46, 4.05, 1.3], "O36": [2.63, 0.85, 11.61], "O37": [7.35, 2.6, 3.6], "O38": [0.53, 1.42, 1.24], "O39": [8.53, 0.92, 9.43], "O40": [8.25, 4.58, 7.04], "O41": [9.23, 7.01, 2.48], "O42": [1.15, 3.12, 6.26], "O43": [11.05, 4.74, 10.86], "O44": [3.04, 10.77, 1.97], "O47": [3.1, 8.45, 7.58], "O48": [6.87, 8.15, 2.43], "O49": [8.36, 4.8, 10.18], "O50": [7.97, 6.23, 5.16], "O51": [1.87, 8.16, 10.02], "O52": [10.95, 8.55, 7.94], "O53": [10.11, 6.64, 9.47], "O54": [5.88, 0.94, 5.19], "O55": [10.67, 1.8, 8.0], "O56": [2.49, 5.6, 2.22], "O57": [6.35, 3.24, 10.97], "O58": [7.87, 2.47, 1.0], "O59": [2.9, 2.09, 1.73], "O60": [9.78, 2.01, 2.59], "O61": [0.11, 11.17, 7.11], "O63": [10.68, 11.64, 10.15], "O67": [4.76, 2.7, 3.58], "O68": [4.42, 10.78, 11.62], "O70": [1.66, 3.27, 11.42], "O71": [7.15, 8.31, 6.53], "Si73": [11.13, 1.17, 2.71], "Si75": [9.7, 5.6, 10.64], "Si77": [1.93, 1.71, 0.51], "Si79": [6.64, 4.42, 7.03], "Si81": [9.16, 5.42, 5.96], "Si82": [3.57, 9.96, 3.25], "Si84": [8.45, 2.89, 2.43], "Si85": [6.65, 6.95, 5.78], "Si86": [10.96, 6.94, 8.13], "Si87": [2.93, 10.77, 0.37], "Si90": [10.78, 9.61, 6.73], "Si91": [0.43, 3.57, 10.4], "Si94": [0.46, 3.19, 4.8], "Si97": [10.12, 1.24, 9.41], "Si100": [1.08, 5.76, 3.01], "Si101": [0.83, 2.52, 7.73], "Si103": [5.48, 7.6, 3.03], "Si106": [3.91, 5.54, 1.45], "Br108": [9.72, 2.7, 5.42]}}, {"charge": "−1", "unpaired_electrons": 0, "carriers": "some trapped elsewhere in the film", "lowest_of_the_charges_tried_at_fermi_levels": "above 4.66 eV", "formation_energy_in_r2scan_ev": 10.14, "correction_included_in_hse06_ev": 0.39, "bonds_of_the_added_Br": "Si at 2.36 Å", "shortest_new_or_shortened_unbridged_contacts_between_the_films_cations": ["Si81–Si94 at 2.41 Å"], "trapped_pairs": [{"what": "a pair of electrons", "mainly_on": [{"atom": "Si81", "share": 0.25, "from_the_added_atom_angstrom": 3.9, "bonds": "O at 1.63, O at 1.64, O at 1.65, Si at 2.41 Å"}, {"atom": "Si94", "share": 0.19, "from_the_added_atom_angstrom": 3.3, "bonds": "O at 1.61, O at 1.65, O at 1.66, Si at 2.41 Å"}]}], "unpaired_electrons_tried_in_either_method": [0, 2], "starts": {"HSE06": 2, "r²SCAN": 29}, "largest_force_ev_per_angstrom": 0.017, "relaxed_positions_of_atoms_that_moved_over_0.15_angstrom": {"O3": [10.29, 2.19, 10.63], "O4": [1.08, 5.05, 4.28], "O5": [6.13, 3.16, 5.97], "O9": [1.02, 7.51, 3.43], "O13": [10.44, 5.66, 7.03], "O14": [9.57, 6.34, 12.05], "O15": [6.35, 6.43, 4.15], "O16": [8.87, 8.74, 4.2], "O18": [0.18, 9.87, 2.69], "O21": [9.21, 9.67, 6.62], "O22": [8.57, 4.56, 2.12], "O24": [0.47, 2.54, 4.08], "O25": [6.59, 5.58, 6.65], "O28": [6.63, 3.85, 8.55], "O29": [10.78, 11.0, 0.6], "O36": [2.67, 0.51, 12.38], "O37": [7.43, 2.71, 3.67], "O38": [0.71, 1.03, 2.14], "O40": [8.56, 3.83, 6.76], "O42": [0.91, 3.55, 6.51], "O44": [3.57, 9.8, 1.9], "O46": [9.82, 11.7, 3.12], "O50": [8.71, 5.79, 5.1], "O52": [10.99, 8.16, 7.76], "O55": [10.46, 2.07, 8.04], "O58": [7.86, 2.26, 1.09], "O60": [9.92, 2.48, 2.6], "O62": [9.1, 9.6, 1.79], "O64": [1.02, 3.35, 9.24], "O67": [4.84, 2.58, 3.67], "O70": [1.29, 2.68, 11.8], "O71": [7.34, 7.93, 6.1], "Si73": [10.84, 1.31, 3.28], "Si77": [1.81, 1.42, 1.06], "Si79": [6.98, 4.05, 7.0], "Si80": [6.15, 2.31, 4.59], "Si81": [9.66, 4.73, 5.95], "Si84": [8.43, 2.97, 2.41], "Si85": [7.27, 6.45, 5.48], "Si91": [0.28, 3.25, 10.69], "Si94": [0.25, 3.83, 5.01], "Si96": [0.87, 9.05, 3.89], "Si100": [1.07, 5.97, 2.95], "Si101": [0.66, 2.64, 7.81], "Si105": [10.36, 10.58, 2.12], "Br108": [9.72, 0.91, 5.32]}}], "notes_on_the_results": {"warnings": ["HSE06 often shares a hole between two O in silica, as at five of our six sites of Al there, where spin resonance finds it on one."]}}